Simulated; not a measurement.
{"formula": "RbCuHfSe2S", "space_group": "Cmcm", "property": "Bader charges", "method": {"name": "r²SCAN, with Bader's analysis of the density", "program": "our DFT code", "known_error": "In our tests on over 100 crystals, our DFT code's and VASP's mean charges of an element differed by 0.01 e in the median, and by about 0.3 e at most, in perchlorates, where our DFT code's match a calculation with all the electrons."}, "notes": ["A Bader charge is not an oxidation state: in a salt it's usually smaller, and in an alloy it also counts how the atoms share the space.", "Our own script averages the atoms' charges, and gives any maximum of the density on a bond between two like atoms of a non-metal or metalloid to those atoms.", "The values leave out spin–orbit coupling.", "The remaining notes are on the crystal's structure and ground state.", "r²SCAN puts Cu's and Ag's filled d levels too high, so such a compound's gap is typically 0.6 to 1.1 eV too narrow, and can close."], "structure": {"cell": {"a": 3.844, "b": 15.109, "c": 9.923}, "sites": [["Rb", "4c", 0, 0.2626, 0.25], ["Cu", "4c", 0, 0.5333, 0.25], ["Hf", "4a", 0, 0, 0], ["Se", "8f", 0, 0.3791, 0.5478], ["S", "4c", 0, 0.9472, 0.25]], "relaxed_in": "r²SCAN", "starting_structure": "a calculated one from the Open Quantum Materials Database"}, "values": {"mean_charges_e": {"Rb": 0.82, "Cu": 0.4, "Hf": 2.14, "Se": -1.1, "S": -1.16}, "mean_basin_volumes_Å3": {"Rb": 26.6, "Cu": 13.1, "Hf": 12.9, "Se": 33.1, "S": 25.2}}, "ground_state": {"method": "r²SCAN", "program": "our DFT code", "energy_above_hull_meV_per_atom": 0, "magnetic_order": "none"}, "run_times": {"this_property": ["Our DFT code, r²SCAN single point with Bader charges (12 atoms, 144 k-points): 48 s on 4 vCPUs (Intel Xeon)."]}}